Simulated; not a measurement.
{"material": "amorphous Lu₀.₇Ga₀.₃O₁.₀₉N₀.₂₇ on Si", "family": "amorphous insulators on silicon, germanium and other cubic channels", "design": {"channel": "Si", "host": "Lu", "guest": "Ga", "share": 0.3, "nitrogen": 0.2}, "what": "one cell of amorphous Lu₀.₇Ga₀.₃O₁.₀₉N₀.₂₇", "formula": "Ga14Lu33N13O51", "method": "Quenched from the melt with the learned potential PET-MAD, which also gave the vibrations, and relaxed with its cell in r²SCAN (our DFT code). The gap with vibrations is from one snapshot, so its difference from the gap at rest is noisy. A gap is at Γ. It passes over one filled level for every 20 anions, and up to as many empty ones that are spread over fewer than ten atoms. The optical permittivity is from r²SCAN in VASP.", "check_against_measurements": {"summary": "This method failed its check, against internal photoemission from one group on 12 channels and photoemission from seven groups on silicon. Between channels, a change in the insulator's conduction edge over the channel's valence edge was 0.68 eV off (root mean square), where 0.5 was allowed and predicting no change gives 0.70. A change of insulator was 0.69 eV off for electrons, against 0.64, and 0.87 for holes, against 0.92. Without silica, both were about twice as far off as predicting no change. Against internal photoemission, the conduction edges of insulators other than silica lay 0.5 eV too low on silicon, on average, and 0.5 eV too high on germanium. Barriers for holes were 0.7 eV too high on average, and Al₂O₃'s and HfO₂'s on silicon 0.9 to 2.3 eV too high. Nine of the alloy channels weren't compared, SiGe among them. The channel's gap, which the barrier for electrons subtracts, is unchecked, as are the density, the permittivity and the bonds.", "properties": {}}, "caveats": ["By our own rule, a cell is partly crystallised if its cations' strongest Bragg peak is over half a perfect crystal's. Glassy ones have 0.15 to 0.4 of it, and some lie between.", "The hybrid's gaps of these glasses can miss those of real films by about 2 eV either way. Silica's is 9.9 eV against a measured 8.9 (Afanas'ev and Stesmans, 2000)."], "quench_ps": 14.7, "partly_crystallised": false, "density_g_cm3": 8.337, "optical_permittivity_zz": 4.012, "gap_ev": {"r2scan": 2.769, "hse06": 3.639, "dielectric_dependent_pbe0": 4.356, "dielectric_dependent_pbe0_with_vibrations": 4.278}, "cations": {"Ga": {"anions_around": 3.929, "median_bond_angstrom": 1.889}, "Lu": {"anions_around": 6.061, "median_bond_angstrom": 2.244}}, "largest_force_left_ev_angstrom": 0.052, "structure_from_learned_potential": {"lattice_angstrom": [[11.545, 0.0, 0.0], [0.0, 11.545, 0.0], [0.0, 0.0, 11.545]], "sites_fractional": [["O", 0.1287, 0.6859, 0.1674], ["O", 0.2517, 0.6088, 0.9155], ["O", 0.0299, 0.8058, 0.956], ["O", 0.6616, 0.6322, 0.7134], ["Lu", 0.9803, 0.3046, 0.3649], ["Lu", 0.392, 0.1964, 0.4603], ["Ga", 0.206, 0.4737, 0.4651], ["Lu", 0.6777, 0.638, 0.0949], ["O", 0.0227, 0.9784, 0.2973], ["Lu", 0.0256, 0.1088, 0.1493], ["N", 0.7428, 0.9926, 0.3315], ["Lu", 0.5126, 0.7122, 0.3451], ["Lu", 0.4631, 0.2079, 0.756], ["O", 0.4466, 0.5527, 0.762], ["O", 0.4202, 0.6375, 0.4996], ["Lu", 0.9786, 0.2593, 0.861], ["Ga", 0.8119, 0.4973, 0.5091], ["O", 0.8967, 0.2376, 0.2043], ["O", 0.9832, 0.563, 0.0496], ["Ga", 0.4584, 0.4608, 0.1712], ["O", 0.1771, 0.892, 0.5168], ["Ga", 0.6908, 0.4848, 0.3175], ["O", 0.5876, 0.8193, 0.4879], ["Lu", 0.2361, 0.7137, 0.5439], ["O", 0.7829, 0.6686, 0.9458], ["O", 0.1203, 0.198, 0.2942], ["Lu", 0.0264, 0.5314, 0.6521], ["Lu", 0.1819, 0.0321, 0.3811], ["O", 0.9468, 0.5789, 0.4807], ["N", 0.5428, 0.3945, 0.5607], ["O", 0.1603, 0.9701, 0.1196], ["O", 0.8691, 0.8732, 0.7673], ["N", 0.7794, 0.5165, 0.1896], ["Lu", 0.0037, 0.6049, 0.3028], ["O", 0.0956, 0.7199, 0.6723], ["O", 0.458, 0.079, 0.5918], ["N", 0.1761, 0.6173, 0.391], ["O", 0.9541, 0.5956, 0.8046], ["O", 0.8672, 0.3815, 0.9333], ["Lu", 0.7417, 0.1792, 0.2975], ["Lu", 0.2867, 0.4464, 0.7676], ["Lu", 0.3394, 0.9354, 0.1648], ["O", 0.9822, 0.171, 0.6915], ["Lu", 0.2159, 0.0272, 0.9344], ["O", 0.3189, 0.2924, 0.6623], ["O", 0.8467, 0.4435, 0.6549], ["O", 0.5675, 0.2107, 0.3685], ["N", 0.6995, 0.1621, 0.599], ["Lu", 0.4027, 0.6947, 0.018], ["N", 0.3811, 0.7545, 0.2129], ["Lu", 0.7906, 0.5034, 0.8195], ["Lu", 0.7705, 0.7813, 0.394], ["Lu", 0.5071, 0.7279, 0.6461], ["O", 0.8962, 0.9717, 0.0987], ["O", 0.7116, 0.605, 0.4394], ["O", 0.2261, 0.1204, 0.533], ["O", 0.7138, 0.9489, 0.953], ["Lu", 0.0248, 0.8411, 0.1535], ["Ga", 0.3333, 0.2723, 0.0172], ["O", 0.3356, 0.7971, 0.6907], ["Lu", 0.2355, 0.3369, 0.2387], ["Lu", 0.8985, 0.4085, 0.111], ["Ga", 0.8943, 0.995, 0.3889], ["O", 0.5516, 0.7721, 0.9465], ["N", 0.3547, 0.0641, 0.3121], ["O", 0.6568, 0.7667, 0.2305], ["Lu", 0.4861, 0.1445, 0.1933], ["O", 0.5791, 0.8904, 0.7237], ["N", 0.7725, 0.3628, 0.4098], ["O", 0.0527, 0.1169, 0.9578], ["Lu", 0.7063, 0.7982, 0.8271], ["Ga", 0.5035, 0.4518, 0.9098], ["O", 0.0766, 0.3761, 0.5092], ["O", 0.1421, 0.9457, 0.7705], ["Ga", 0.8546, 0.1667, 0.6032], ["O", 0.8325, 0.1461, 0.8895], ["O", 0.1033, 0.3763, 0.768], ["O", 0.2164, 0.5353, 0.6173], ["Lu", 0.9109, 0.9791, 0.9133], ["Ga", 0.2599, 0.6581, 0.2586], ["Lu", 0.1936, 0.7684, 0.8296], ["Ga", 0.4524, 0.4719, 0.4453], ["Ga", 0.6522, 0.2889, 0.5046], ["Ga", 0.5748, 0.488, 0.6861], ["O", 0.3547, 0.0608, 0.8075], ["O", 0.5645, 0.1294, 0.8891], ["N", 0.3926, 0.3374, 0.8848], ["Lu", 0.6146, 0.9905, 0.5668], ["Ga", 0.9455, 0.6711, 0.9411], ["O", 0.6761, 0.1394, 0.1265], ["N", 0.321, 0.3762, 0.4097], ["Lu", 0.0083, 0.8758, 0.6433], ["N", 0.4087, 0.3082, 0.1588], ["N", 0.5216, 0.5404, 0.0412], ["O", 0.0503, 0.4306, 0.2415], ["O", 0.6273, 0.4053, 0.8155], ["Ga", 0.699, 0.1224, 0.9643], ["Lu", 0.1583, 0.5227, 0.05], ["O", 0.5154, 0.969, 0.1092], ["O", 0.3417, 0.11, 0.0448], ["O", 0.9068, 0.7582, 0.2716], ["Lu", 0.4938, 0.9564, 0.9155], ["O", 0.2962, 0.5189, 0.1738], ["O", 0.1779, 0.3333, 0.0495], ["Lu", 0.7013, 0.9364, 0.1504], ["Lu", 0.1432, 0.2542, 0.6268], ["Lu", 0.2953, 0.9811, 0.649], ["O", 0.8839, 0.8868, 0.5073], ["O", 0.3177, 0.8623, 0.959], ["O", 0.9197, 0.1466, 0.4536], ["N", 0.5303, 0.5185, 0.3059]]}, "structure_after_r2scan": {"lattice_angstrom": [[11.749, 0.014, 0.175], [0.014, 11.454, -0.0], [0.175, -0.0, 11.47]], "sites_fractional": [["O", 0.1331, 0.6872, 0.1699], ["O", 0.2506, 0.6065, 0.9154], ["O", 0.0296, 0.8027, 0.956], ["O", 0.6617, 0.632, 0.7107], ["Lu", 0.9771, 0.3067, 0.3664], ["Lu", 0.391, 0.1975, 0.4619], ["Ga", 0.2104, 0.4748, 0.4654], ["Lu", 0.6708, 0.6358, 0.0931], ["O", 0.0203, 0.978, 0.3006], ["Lu", 0.0246, 0.1095, 0.1518], ["N", 0.7441, 0.9925, 0.3358], ["Lu", 0.5121, 0.7147, 0.3434], ["Lu", 0.4656, 0.208, 0.7515], ["O", 0.4458, 0.5548, 0.7603], ["O", 0.4216, 0.6387, 0.5021], ["Lu", 0.9771, 0.2589, 0.8604], ["Ga", 0.8119, 0.4957, 0.5109], ["O", 0.8983, 0.2397, 0.2043], ["O", 0.986, 0.564, 0.0455], ["Ga", 0.4574, 0.4613, 0.1727], ["O", 0.1766, 0.8915, 0.5173], ["Ga", 0.6887, 0.4834, 0.3177], ["O", 0.5871, 0.818, 0.4864], ["Lu", 0.2415, 0.7144, 0.548], ["O", 0.7808, 0.6697, 0.9461], ["O", 0.1163, 0.1979, 0.2967], ["Lu", 0.0277, 0.5314, 0.6526], ["Lu", 0.1795, 0.0334, 0.3805], ["O", 0.9452, 0.5795, 0.4866], ["N", 0.5381, 0.3911, 0.5623], ["O", 0.1613, 0.9716, 0.122], ["O", 0.8744, 0.8701, 0.7694], ["N", 0.765, 0.5074, 0.1787], ["Lu", 0.0135, 0.6071, 0.3128], ["O", 0.0984, 0.7188, 0.6769], ["O", 0.4565, 0.0764, 0.5886], ["N", 0.1808, 0.6203, 0.3946], ["O", 0.9438, 0.5961, 0.7994], ["O", 0.8642, 0.381, 0.9335], ["Lu", 0.7423, 0.1808, 0.2942], ["Lu", 0.2852, 0.4452, 0.7696], ["Lu", 0.3408, 0.9388, 0.1644], ["O", 0.9798, 0.1737, 0.6887], ["Lu", 0.216, 0.0298, 0.9371], ["O", 0.3158, 0.2882, 0.6631], ["O", 0.8485, 0.4338, 0.6543], ["O", 0.568, 0.2096, 0.3685], ["N", 0.696, 0.1641, 0.6036], ["Lu", 0.4016, 0.6945, 0.0141], ["N", 0.3844, 0.7552, 0.2106], ["Lu", 0.7866, 0.4994, 0.8186], ["Lu", 0.7709, 0.7796, 0.3945], ["Lu", 0.5074, 0.7304, 0.6493], ["O", 0.8972, 0.9697, 0.1009], ["O", 0.7148, 0.6021, 0.4382], ["O", 0.2246, 0.12, 0.5324], ["O", 0.719, 0.9472, 0.9537], ["Lu", 0.0251, 0.8397, 0.1543], ["Ga", 0.339, 0.2708, 0.0169], ["O", 0.3363, 0.8008, 0.6909], ["Lu", 0.2387, 0.3314, 0.2411], ["Lu", 0.8973, 0.4115, 0.1102], ["Ga", 0.8919, 0.9962, 0.3947], ["O", 0.5475, 0.7747, 0.938], ["N", 0.3525, 0.0678, 0.3119], ["O", 0.6597, 0.7667, 0.2308], ["Lu", 0.4908, 0.1456, 0.1948], ["O", 0.584, 0.8933, 0.7214], ["N", 0.7721, 0.3627, 0.4095], ["O", 0.0513, 0.1181, 0.9589], ["Lu", 0.7083, 0.7999, 0.8246], ["Ga", 0.5014, 0.4524, 0.9078], ["O", 0.0798, 0.3783, 0.5046], ["O", 0.1413, 0.9484, 0.7726], ["Ga", 0.8494, 0.174, 0.6093], ["O", 0.833, 0.1436, 0.884], ["O", 0.1024, 0.3775, 0.7693], ["O", 0.2175, 0.5337, 0.6189], ["Lu", 0.9144, 0.9777, 0.9143], ["Ga", 0.2633, 0.6596, 0.2585], ["Lu", 0.1926, 0.7691, 0.8338], ["Ga", 0.4526, 0.4719, 0.4472], ["Ga", 0.6513, 0.2885, 0.5055], ["Ga", 0.5745, 0.4892, 0.6839], ["O", 0.3556, 0.0614, 0.8068], ["O", 0.566, 0.1289, 0.8859], ["N", 0.3949, 0.3374, 0.8816], ["Lu", 0.6143, 0.9928, 0.5598], ["Ga", 0.9419, 0.6699, 0.9378], ["O", 0.6778, 0.1389, 0.1245], ["N", 0.3239, 0.3769, 0.4086], ["Lu", 0.0118, 0.8752, 0.6419], ["N", 0.4111, 0.3069, 0.1577], ["N", 0.5174, 0.5416, 0.0393], ["O", 0.0473, 0.435, 0.2405], ["O", 0.6253, 0.4051, 0.8122], ["Ga", 0.6985, 0.1195, 0.958], ["Lu", 0.1583, 0.521, 0.0558], ["O", 0.5165, 0.9693, 0.1089], ["O", 0.3458, 0.1067, 0.0415], ["O", 0.9101, 0.7529, 0.2737], ["Lu", 0.4898, 0.9581, 0.9132], ["O", 0.2968, 0.5179, 0.1765], ["O", 0.1859, 0.3307, 0.0523], ["Lu", 0.7024, 0.9371, 0.1508], ["Lu", 0.1416, 0.2567, 0.6244], ["Lu", 0.2935, 0.9838, 0.6497], ["O", 0.8831, 0.8831, 0.5103], ["O", 0.3148, 0.8626, 0.9574], ["O", 0.9147, 0.1488, 0.4572], ["N", 0.5305, 0.52, 0.3061]]}, "run_times": ["r²SCAN and HSE06 on the channel's crystal in our DFT code (8 atoms): 26 s on 16 vCPUs (Intel Xeon).", "melt, quench and vibrations of the glass with PET-MAD, 6 runs (111 atoms): 1,173 to 3,582 s each on 4 vCPUs (AMD EPYC, Intel Xeon).", "r²SCAN relaxation of the glass in our DFT code, 6 runs (111 atoms): 244 to 624 s each on 16 vCPUs (AMD EPYC, Intel Xeon).", "levels of the glass in our DFT code, once with HSE06 and twice with dielectric-dependent PBE0, 6 runs (111 atoms): 825 to 2,469 s each on 16 vCPUs (Intel Xeon).", "melt and quench of the insulator on the channel with PET-MAD, 10 runs (221 atoms): 645 to 1,424 s each on 16 vCPUs (AMD EPYC, Intel Xeon).", "r²SCAN relaxation of the stack in our DFT code, 10 runs (221 atoms): 198 to 545 s each on 16 vCPUs (AMD EPYC, Intel Xeon)."]}